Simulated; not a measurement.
{"material": "amorphous Si₆₈Al₃₂ oxynitride with 68% N", "nominal_atomic_percent": {"Al": 13.48, "N": 39.35, "O": 18.52, "Si": 28.65}, "how_its_cells_were_made": "The learned potential PET-MAD-S 1.6 cooled 6 melts of about 101 atoms (starting temperature 3600 to 4300 K) at 80 to 94 K/ps, with its pressure corrected to DFT's, to 45% of their starting temperature, and then to 300 K in a few ps. VASP, in r²SCAN+rVV10 without spin, then relaxed each glass's atoms and volume at 0 K. Springs kept the hot anions from pairing. So fast a quench leaves more disorder than a real glass has, and the composition may really crystallise or unmix.", "cell": "Number 4 of 6. One cell's values scatter about the glass's.", "atoms_in_the_cell": {"Al": 13, "N": 39, "O": 17, "Si": 28}, "structure": {"method": "A learned potential's quench, last relaxed in r²SCAN+rVV10 by our DFT code.", "cubic_cell_side_angstrom": 10.177, "positions_angstrom": {"Al": [[0.36, 5.34, 1.45], [9.86, 2.76, 6.39], [5.53, 9.09, 5.22], [1.09, 2.35, 1.22], [2.21, 2.04, 5.45], [4.94, 10.05, 7.83], [6.29, 3.38, 9.96], [7.23, 3.97, 5.43], [4.29, 2.62, 2.35], [5.89, 0.62, 0.25], [6.16, 5.33, 7.93], [1.84, 3.49, 7.93], [8.72, 7.76, 1.66]], "N": [[0.73, 7.88, 9.4], [9.47, 9.33, 1.09], [0.51, 1.18, 2.66], [2.93, 1.41, 1.71], [1.17, 1.9, 7.14], [8.28, 0.92, 3.16], [2.27, 5.02, 8.92], [1.56, 0.29, 9.63], [5.28, 7.58, 1.04], [10.09, 6.77, 2.42], [4.35, 6.03, 4.97], [8.71, 8.07, 7.42], [1.73, 5.19, 4.83], [3.26, 3.39, 3.82], [2.48, 0.42, 4.55], [0.03, 4.5, 7.07], [6.98, 4.48, 1.13], [9.67, 5.09, 10.05], [1.16, 9.4, 6.92], [5.89, 0.02, 1.95], [9.64, 6.71, 5.27], [9.25, 0.28, 8.46], [6.0, 2.87, 6.26], [7.1, 5.6, 6.37], [7.56, 4.67, 8.83], [1.24, 3.96, 2.05], [3.18, 3.56, 6.47], [4.72, 8.4, 3.69], [6.63, 9.27, 9.29], [6.7, 0.11, 6.98], [2.02, 7.89, 4.56], [8.32, 2.32, 5.41], [6.77, 7.77, 5.31], [4.96, 3.94, 8.58], [0.57, 2.82, 4.66], [2.62, 2.7, 9.59], [1.33, 6.8, 7.28], [6.8, 5.02, 3.95], [6.07, 2.62, 2.99]], "O": [[3.16, 6.58, 2.45], [9.75, 2.19, 0.34], [9.86, 9.03, 3.81], [4.03, 9.13, 6.38], [9.04, 2.78, 8.19], [5.68, 6.8, 8.67], [1.87, 9.21, 1.82], [5.07, 2.36, 0.61], [8.71, 3.51, 2.98], [7.21, 1.76, 9.74], [3.07, 7.2, 9.95], [7.78, 7.01, 0.21], [6.11, 0.57, 4.63], [4.16, 1.37, 7.4], [4.12, 4.96, 0.77], [4.31, 0.19, 9.58], [7.34, 8.08, 2.64]], "Si": [[3.02, 1.12, 10.13], [9.23, 4.41, 8.51], [3.53, 4.16, 9.64], [6.11, 6.2, 4.93], [8.82, 1.65, 9.38], [6.85, 1.44, 5.91], [9.5, 10.11, 2.59], [0.29, 8.09, 7.7], [2.06, 0.38, 2.83], [3.36, 4.61, 5.08], [0.32, 7.53, 3.93], [5.8, 8.54, 2.38], [7.99, 5.35, 0.14], [1.9, 6.65, 8.91], [3.5, 7.23, 3.92], [4.61, 2.9, 7.19], [1.55, 3.89, 3.68], [0.83, 0.49, 8.02], [6.28, 7.71, 9.85], [9.33, 2.19, 3.76], [7.85, 9.49, 8.02], [8.13, 7.11, 6.09], [7.11, 3.95, 2.71], [2.37, 9.24, 5.63], [0.88, 9.15, 0.42], [3.91, 6.59, 1.02], [6.61, 1.04, 3.06], [0.68, 5.78, 6.08]]}}, "density": {"method": "The volume that VASP's r²SCAN+rVV10 gave after the learned potential's quench.", "known_error": "It was 4% from the measured density (root mean square) in 45 oxide glasses and dense films.", "g_per_cm3": 3.08}, "thermal_conductivity": {"method": "Calculated by the harmonic theory of Allen and Feldman, in r²SCAN+rVV10 without spin, by our plane-wave PAW DFT code. That relaxed the cell's atoms again at its volume, to 0.003 eV/Å, and found its force constants by perturbation theory, at 500 eV and Γ. They were interpolated to 4×4×4 wavevectors, with the long-ranged forces of the Born charges. A mode's diffusivity sums its couplings to the others by the heat flux, and we gave that sum's delta function a Gaussian's standard deviation of 1.8 meV, which is four spacings of the lower half of the modes. The modes have Bose–Einstein statistics, and the structure is frozen at every temperature. Anharmonicity, the long free paths of sound waves, any electrons' heat and a film's interfaces are left out.", "known_error": "It usually reads low, and it failed its check on films. For about 55 bulk oxide glasses at room temperature, it gave a median 0.8 of the measured value, and 0.65 to 1.1 for eight in ten. About a quarter of those were measured as diffusivities, which we multiplied by our own heat capacities. For 19 oxide and nitride films the median was 0.8 too, but that range was 0.5 to 1.6, and it predicted the changes between one laboratory's films no better than assuming none. In–Zn and In–Ga–Zn oxides read 0.45 to 0.75, and no oxide of Hf or Zr could be checked. Other temperatures are nearly unchecked, and the cold values can be much lower still, as Si₃N₄'s was at 100 K.", "cautions": ["Some of these results are doubtful; see the notes after them."], "at_300_k_w_per_m_k": 1.39, "along_x_y_and_z_at_300_k_w_per_m_k": [1.38, 1.37, 1.42], "by_temperature_w_per_m_k": {"100 K": 0.504, "150 K": 0.817, "200 K": 1.06, "250 K": 1.25, "300 K": 1.39, "400 K": 1.57, "500 K": 1.69, "600 K": 1.76}, "notes_on_the_results": {"cautions": ["In this cell, halving or doubling the Gaussian changes the value at 100 K by 15%."]}}, "dielectric_response": {"method": "Perturbation theory in r²SCAN+rVV10 by our DFT code, on a shifted 2×2×2 mesh, with the ions' part from the harmonic modes at Γ. One soft mode can dominate that part in a cell.", "known_error": "These weren't themselves checked against measurements. In 356 oxide cells both constants were a median 2% above those of a method in VASP, whose static constant erred by about 25% against measured oxides. That one was 1.6 to 1.8 times too high for five of nine films with much La or Zr, and only 0.4 to 0.6 of the four highest measured constants, those of Nb₂O₅, SrTa₂O₆, LaLuO₃ and a bismuth borate.", "electronic_dielectric_constant": 3.75, "static_dielectric_constant": 9.08, "mean_born_charges_e": {"Al": 2.83, "N": -2.39, "O": -2.04, "Si": 3.26}}, "run_times": ["r²SCAN+rVV10 relaxation, perturbation theory with a field and Allen–Feldman sums in our DFT code (97 atoms): 360 s on 16 vCPUs (AMD EPYC)."]}